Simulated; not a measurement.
{"material": "amorphous SiO₂/largely crystalline HfO₂ with an oxide layer of 75% Sc and 25% La", "family": "dipole layers between amorphous silica and largely crystalline hafnia", "design": {"dopant": "La", "codopant": "Sc", "share": 75}, "added_cations_1e14_per_cm2": {"La": 1.81, "Sc": 5.44}, "method": "Learned potentials made this structure. NEP89 quenched the two films, and PET-MAD relaxed them, and then, with every mass set to 25 u, melted the middle of the stack at 5000 K, held it at 3200 K for 4.5 ps, cooled it to 1400 K in 9 ps and then to 100 K, and relaxed it. r²SCAN at 500 eV (PAW, Γ point, dipole correction) then relaxed it for up to 12 steps, towards 0.12 eV/Å. Atoms tagged 0 stayed where the potentials put them, and those tagged 2 moved as one body. The undoped stacks' and crystalline oxides' values were calculated beforehand in the DFT code, with the same PAW files. A threshold shift is the vacuum step of a blank, which is the same stack with a layer of HfO₂, less this stack's.", "check_against_measurements": "This method missed its check: for six elements, differences between mean shifts were 0.32 V off, where 0.25 was allowed and predicting no change gives 0.44. That supports a large change's direction, and not its size. The other quantities are unchecked. Measured with Sc alone, in other stacks: −0.05 V for a whole film of its oxide, with fixed charge taken out (Adachi et al., ECS Transactions 11(4), 157, 2007).", "limits": "There is no silicon channel, gate metal or fixed charge, and the layer was put at the interface by hand. The potentials have no explicit long-range electrostatics. PET-MAD's energies favour large dipoles more than r²SCAN's do, so it probably exaggerates differences between layers. The slab's free faces can set its gap. The melt's height is fixed by an assumed volume for each oxide, which the added thickness mostly repeats.", "note": "This is one small glass. Its step scatters from glass to glass by 0.6 to 1.2 V, depending on the layer, so only the mean of many is a prediction. A state's shares are as the DFT code divides it among the atoms, and another division would give other shares.", "zero_of_the_shifts": "The blank only adds HfO₂ to HfO₂, which should shift nothing, yet its vacuum step lies 0.26 ± 0.05 V from that of the stack with no layer, for an unknown cause. So the zero of these shifts is unsure by about that much, and those from the blank were mostly more negative than the measured ones.", "threshold_shift_of_all_cells_V": {"mean": -0.344, "standard_error": 0.061, "cells": 128, "mean_from_the_stack_with_no_layer": -0.079}, "r2SCAN": {"vacuum_step_hafnia_less_silica_eV": -0.504, "slab_gap_eV": 4.044, "highest_filled_state_shares": {"Si": 0.0, "O": 0.94, "Hf": 0.03, "Sc": 0.02, "La": 0.0}, "lowest_empty_state_shares": {"Si": 0.12, "O": 0.45, "Hf": 0.01, "Sc": 0.31, "La": 0.11}, "threshold_shift_V": -1.123, "largest_force_left_eV_per_angstrom": 0.106, "dopants": {"La": {"effective_coordination_number": 5.32, "oxygen_bond_angstrom": 2.416, "share_of_its_oxygens_on_Si": 0.5, "share_of_its_oxygens_on_Hf": 0.4}, "Sc": {"effective_coordination_number": 4.77, "oxygen_bond_angstrom": 2.069, "share_of_its_oxygens_on_Si": 0.27, "share_of_its_oxygens_on_Hf": 0.73}}, "Si_O_Si_bridges": 42, "oxygens_on_one_Si": 12, "O_O_bonds": 0}, "structure_from_the_learned_potentials": {"cell_angstrom": [10.5, 10.5, 29.0], "elements": "Si Si O O Si O O Si O Si Si Si O O O O Si Si O O O O Si O O O O O Si O Si O O O O O Si O Si O Si O O O O O O O O O Si O Si Si Si Si O Si O O O O O Si Si O O O O O O Si O O O O O O Hf O O O O O Hf O O Hf O Hf O O Hf O O O Hf Hf O Hf Hf O O Hf O O O O Hf Hf O Hf Hf Hf O O O O Hf O O O O O O O Hf O Hf Hf O O Hf O O O O Hf Hf Hf O Hf O O O Sc O O Sc O Sc O Sc Sc Sc La O La O O O O O O", "tags": "10011110111001011101001010100101101010011100011111101000111000010011101011221221211222222111112112122221121222212121111222111111212221212121112211111111111111111111", "positions_angstrom": [[6.632, 2.219, 11.544], [10.06, 7.42, 6.319], [2.42, 7.739, 7.458], [3.16, 7.977, 9.792], [0.683, 9.044, 15.11], [0.722, 3.619, 9.42], [9.168, 4.917, 9.987], [6.4, 3.985, 6.866], [4.995, 10.238, 10.343], [2.976, 0.585, 14.16], [9.257, 7.709, 13.453], [7.18, 6.887, 6.013], [9.618, 8.591, 7.371], [10.122, 9.51, 16.219], [2.889, 2.609, 8.382], [0.927, 9.304, 9.936], [0.266, 5.009, 10.111], [7.61, 4.651, 9.653], [6.654, 5.325, 5.923], [2.365, 5.723, 13.65], [2.307, 5.9, 5.662], [6.117, 7.909, 5.282], [1.416, 2.829, 15.372], [0.992, 3.598, 6.856], [4.151, 4.346, 9.989], [8.722, 7.001, 5.453], [10.219, 6.352, 13.552], [6.251, 1.048, 8.43], [8.091, 9.01, 7.736], [1.899, 4.195, 16.149], [3.432, 8.661, 8.308], [2.534, 0.933, 10.453], [4.24, 0.295, 15.092], [0.709, 1.144, 8.303], [6.938, 6.002, 10.316], [4.889, 4.062, 7.435], [1.112, 6.133, 12.735], [2.571, 5.163, 8.136], [4.986, 8.916, 5.907], [0.763, 6.518, 9.669], [1.654, 0.155, 9.302], [1.814, 10.095, 14.66], [0.806, 8.001, 5.415], [0.138, 6.085, 7.08], [6.625, 2.439, 6.284], [6.506, 8.222, 16.467], [5.848, 6.752, 12.601], [7.019, 3.44, 10.554], [2.517, 2.151, 14.344], [0.755, 4.905, 11.683], [7.266, 6.469, 11.871], [2.778, 10.134, 8.3], [1.583, 7.811, 10.272], [1.266, 2.675, 8.191], [3.678, 4.028, 8.502], [6.469, 0.862, 6.805], [5.257, 4.138, 13.88], [3.985, 0.738, 11.208], [7.251, 0.871, 10.892], [7.447, 4.266, 8.065], [7.717, 10.283, 6.749], [4.834, 8.659, 7.514], [3.55, 8.438, 5.221], [6.5, 0.073, 9.709], [1.484, 5.181, 6.91], [7.299, 7.582, 7.499], [3.475, 0.234, 12.653], [7.541, 9.416, 9.226], [10.395, 8.843, 13.674], [5.354, 0.035, 5.88], [7.904, 5.258, 12.738], [2.321, 7.546, 5.843], [4.204, 7.489, 15.533], [7.832, 0.906, 20.084], [3.656, 4.374, 23.728], [6.101, 7.869, 23.776], [0.029, 3.156, 14.556], [6.421, 6.117, 21.964], [7.538, 0.869, 22.244], [2.673, 6.078, 17.851], [3.7, 6.114, 21.768], [2.581, 7.858, 19.975], [7.807, 6.034, 18.121], [8.955, 9.616, 21.767], [7.539, 4.368, 22.25], [8.909, 7.869, 23.725], [3.655, 0.87, 23.719], [2.29, 7.866, 22.246], [6.096, 0.864, 23.769], [1.306, 4.459, 18.419], [5.042, 0.804, 19.947], [10.373, 4.34, 20.065], [9.216, 9.825, 19.681], [6.288, 0.326, 16.431], [8.903, 0.871, 23.72], [5.4, 9.485, 18.299], [4.692, 9.334, 16.366], [10.203, 6.116, 23.353], [2.506, 4.582, 20.091], [2.29, 4.368, 22.25], [4.954, 9.615, 23.347], [6.42, 2.619, 21.962], [1.175, 9.617, 21.966], [6.338, 4.328, 18.288], [4.966, 2.047, 11.531], [6.1, 4.364, 23.779], [10.258, 1.124, 19.272], [8.948, 2.622, 21.768], [4.952, 6.115, 23.355], [2.286, 0.869, 22.248], [3.699, 2.625, 21.769], [9.129, 5.942, 19.65], [7.541, 7.866, 22.249], [1.466, 0.733, 18.25], [1.171, 6.116, 21.958], [0.181, 6.388, 18.5], [0.905, 1.654, 16.421], [8.162, 7.881, 20.027], [9.136, 2.787, 19.555], [8.907, 4.374, 23.725], [3.703, 9.614, 21.763], [1.17, 2.617, 21.958], [2.478, 0.608, 20.052], [5.196, 7.8, 20.056], [5.336, 6.228, 18.093], [0.439, 9.324, 18.878], [8.087, 9.682, 16.002], [2.262, 2.593, 18.446], [10.202, 9.616, 23.355], [3.936, 6.127, 19.625], [0.851, 7.865, 23.775], [0.846, 0.869, 23.777], [4.952, 2.617, 23.354], [8.044, 3.801, 15.176], [0.85, 4.365, 23.776], [7.754, 4.328, 20.05], [3.659, 7.868, 23.718], [3.945, 9.574, 19.73], [10.201, 2.618, 23.352], [6.614, 7.74, 18.537], [2.928, 9.657, 17.724], [6.416, 0.931, 18.43], [6.426, 9.616, 21.956], [8.949, 6.119, 21.767], [5.016, 4.388, 19.808], [8.875, 3.734, 13.448], [1.591, 7.443, 11.861], [8.456, 0.987, 15.343], [1.495, 7.841, 18.126], [8.413, 7.66, 12.045], [9.266, 2.522, 16.244], [5.242, 2.516, 18.118], [2.678, 6.18, 15.689], [3.906, 2.598, 19.682], [6.23, 2.849, 15.007], [6.339, 6.214, 15.072], [7.775, 2.541, 17.969], [4.279, 4.985, 12.106], [5.88, 4.318, 16.339], [7.279, 2.437, 12.998], [10.081, 3.534, 17.814], [8.034, 9.661, 18.077], [1.391, 7.73, 15.843], [8.204, 7.941, 14.656]]}, "structure_after_r2SCAN": {"cell_angstrom": [10.5, 10.5, 29.0], "elements": "Si Si O O Si O O Si O Si Si Si O O O O Si Si O O O O Si O O O O O Si O Si O O O O O Si O Si O Si O O O O O O O O O Si O Si Si Si Si O Si O O O O O Si Si O O O O O O Si O O O O O O Hf O O O O O Hf O O Hf O Hf O O Hf O O O Hf Hf O Hf Hf O O Hf O O O O Hf Hf O Hf Hf Hf O O O O Hf O O O O O O O Hf O Hf Hf O O Hf O O O O Hf Hf Hf O Hf O O O Sc O O Sc O Sc O Sc Sc Sc La O La O O O O O O", "tags": "10011110111001011101001010100101101010011100011111101000111000010011101011221221211222222111112112122221121222212121111222111111212221212121112211111111111111111111", "positions_angstrom": [[6.515, 2.25, 11.484], [10.06, 7.42, 6.319], [2.42, 7.739, 7.458], [3.16, 7.944, 9.774], [0.813, 9.058, 14.984], [0.719, 3.611, 9.416], [9.156, 4.879, 9.982], [6.4, 3.985, 6.866], [4.965, 10.194, 10.292], [2.994, 0.712, 14.072], [9.399, 7.835, 13.283], [7.18, 6.887, 6.013], [9.618, 8.591, 7.371], [10.244, 9.472, 16.108], [2.889, 2.609, 8.382], [0.911, 9.268, 9.883], [0.246, 4.994, 10.109], [7.598, 4.662, 9.644], [6.654, 5.325, 5.923], [2.411, 5.72, 13.559], [2.307, 5.9, 5.662], [6.117, 7.909, 5.282], [1.347, 2.947, 15.184], [0.992, 3.598, 6.856], [4.172, 4.392, 9.966], [8.722, 7.001, 5.453], [10.27, 6.446, 13.515], [6.251, 1.048, 8.43], [8.091, 9.01, 7.736], [1.919, 4.269, 15.965], [3.432, 8.661, 8.308], [2.483, 0.904, 10.442], [4.306, 0.689, 15.001], [0.709, 1.144, 8.303], [6.966, 6.053, 10.252], [4.889, 4.062, 7.435], [1.124, 6.111, 12.705], [2.571, 5.163, 8.136], [4.986, 8.916, 5.907], [0.738, 6.497, 9.633], [1.627, 0.136, 9.284], [2.003, 10.101, 14.682], [0.806, 8.001, 5.415], [0.138, 6.085, 7.08], [6.625, 2.439, 6.284], [6.572, 8.35, 16.247], [6.014, 7.108, 12.437], [6.978, 3.464, 10.523], [2.374, 2.223, 14.102], [0.724, 4.899, 11.667], [7.394, 6.623, 11.759], [2.778, 10.134, 8.3], [1.563, 7.784, 10.227], [1.266, 2.675, 8.191], [3.678, 4.028, 8.502], [6.469, 0.862, 6.805], [5.178, 4.468, 13.617], [3.951, 0.706, 11.155], [7.197, 0.895, 10.888], [7.447, 4.266, 8.065], [7.717, 10.283, 6.749], [4.834, 8.659, 7.514], [3.55, 8.438, 5.221], [6.479, 0.066, 9.709], [1.484, 5.181, 6.91], [7.299, 7.582, 7.499], [3.491, 0.191, 12.608], [7.54, 9.424, 9.223], [10.563, 8.944, 13.515], [5.354, 0.035, 5.88], [7.907, 5.406, 12.695], [2.321, 7.546, 5.843], [4.281, 7.657, 15.296], [7.877, 1.018, 19.862], [3.712, 4.484, 23.498], [6.158, 7.978, 23.545], [-0.056, 3.336, 14.419], [6.477, 6.226, 21.733], [7.594, 0.978, 22.013], [2.726, 6.175, 17.654], [3.756, 6.223, 21.537], [2.635, 7.964, 19.74], [7.838, 6.141, 17.859], [9.011, 9.726, 21.536], [7.595, 4.477, 22.019], [8.965, 7.979, 23.494], [3.711, 0.979, 23.488], [2.346, 7.975, 22.015], [6.153, 0.974, 23.538], [1.342, 4.565, 18.211], [5.1, 0.904, 19.706], [10.415, 4.449, 19.864], [9.27, 9.939, 19.465], [6.41, 0.412, 16.191], [8.959, 0.98, 23.49], [5.425, 9.599, 18.042], [4.762, 9.517, 16.115], [10.259, 6.226, 23.122], [2.556, 4.692, 19.868], [2.346, 4.478, 22.019], [5.011, 9.724, 23.117], [6.476, 2.728, 21.731], [1.231, 9.727, 21.735], [6.342, 4.444, 18.051], [4.885, 2.032, 11.402], [6.156, 4.473, 23.549], [10.272, 1.238, 18.996], [9.005, 2.732, 21.537], [5.008, 6.225, 23.125], [2.343, 0.978, 22.018], [3.756, 2.734, 21.539], [9.159, 6.045, 19.406], [7.597, 7.976, 22.019], [1.497, 0.842, 18.025], [1.227, 6.226, 21.728], [0.227, 6.496, 18.294], [0.876, 1.767, 16.232], [8.205, 7.979, 19.795], [9.175, 2.906, 19.353], [8.963, 4.484, 23.495], [3.759, 9.724, 21.533], [1.226, 2.727, 21.728], [2.528, 0.735, 19.827], [5.253, 7.945, 19.835], [5.377, 6.365, 17.89], [0.513, 9.432, 18.738], [8.206, 9.769, 15.8], [2.296, 2.698, 18.23], [10.258, 9.726, 23.124], [3.977, 6.249, 19.41], [0.908, 7.974, 23.545], [0.902, 0.978, 23.546], [5.008, 2.727, 23.124], [7.867, 3.837, 15.059], [0.906, 4.474, 23.545], [7.785, 4.444, 19.804], [3.715, 7.977, 23.487], [3.978, 9.685, 19.492], [10.257, 2.727, 23.122], [6.657, 7.867, 18.317], [2.967, 9.782, 17.496], [6.477, 1.029, 18.202], [6.482, 9.725, 21.725], [9.005, 6.228, 21.536], [5.059, 4.489, 19.562], [8.73, 3.753, 13.368], [1.65, 7.393, 11.798], [8.694, 1.007, 15.139], [1.514, 7.952, 17.892], [8.641, 7.716, 11.826], [9.197, 2.627, 16.105], [5.285, 2.607, 17.858], [2.852, 6.22, 15.555], [3.947, 2.689, 19.445], [5.917, 3.077, 14.792], [6.439, 6.376, 14.905], [7.803, 2.642, 17.761], [4.302, 5.527, 11.89], [5.677, 4.521, 16.13], [7.076, 2.501, 12.961], [10.082, 3.69, 17.61], [8.092, 9.764, 17.873], [1.492, 7.714, 15.652], [8.29, 8.116, 14.412]]}, "run_times": ["melt and quench of 2 cells with the learned potential PET-MAD, 64 runs (164 atoms): 1,986 to 5,424 s each on 4 vCPUs (AMD EPYC, Intel Xeon).", "r²SCAN relaxation, 128 runs (164 atoms): 110 to 802 s each on 16 vCPUs (AMD EPYC, Intel Xeon).", "HSE06 single point, 4 runs (164 atoms): 373 to 626 s each on 16 vCPUs (AMD EPYC, Intel Xeon)."]}